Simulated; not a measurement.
{"formula": "ScAu3", "space_group": "Pmmn", "property": "phonon-limited electrical resistivity", "method": {"name": "Harmonic phonons and their coupling to the electrons by linear response in r²SCAN, without spin–orbit coupling, and then the Boltzmann equation, whose result our own script scales to the converged plasma energy", "program": "dft", "known_error": "In our tests it gave 0.35 to 1.6 times the measured resistivities of 37 compounds, and typically 0.85 times."}, "notes": ["The mesh of phonons stands for a supercell 11 Å wide. The electrons' smearing of 0.4 eV, with which the phonons were calculated, can hide a weak charge-density wave. For the sums over the Fermi surface, the phonons and their coupling were interpolated onto a much denser mesh.", "The resistivity that is given without an axis is the inverse of the conductivity's mean over directions, the mean free path is a mean too, and the plasma energy a root mean square.", "Spin–orbit coupling is left out, which may matter with Au.", "In our tests on 20 superconductors, λ in r²SCAN was typically 1.5 times the value inferred from experiment."], "caution": "The crystal's structure or ground state is in some doubt; see the notes after the results.", "values": {"resistivity_300K_microohm_cm": 14, "resistivity_by_axis_300K_microohm_cm": {"a": 13, "b": 13, "c": 20}, "resistivity_rise_300K_percent_per_K": 0.35, "resistivity_77K_microohm_cm": 2.9, "resistivity_of_8nm_wire_along_best_of_three_axes_300K_microohm_cm": 27, "current_weighted_mean_free_path_300K_nm": 11, "drude_lifetime_300K_fs": 14, "electronic_thermal_conductivity_by_wiedemann_franz_300K_W_per_m_K": 51, "plasma_energy_eV": 4.8, "plasma_energy_by_axis_eV": {"a": 5.2, "b": 5.2, "c": 3.9}, "root_mean_square_fermi_speed_1e6_m_per_s": 0.66, "states_of_both_spins_at_fermi_level_per_eV_per_atom": 0.37, "electron_phonon_coupling_lambda": 0.29, "transport_electron_phonon_coupling": 0.29, "phonon_energy_below_which_half_of_the_transport_coupling_lies_meV": 8.8, "phonon_energy_below_which_half_of_the_resistivity_at_77K_lies_meV": 8.1}, "structure": {"origin_choice": 2, "cell": {"a": 4.861, "b": 5.894, "c": 5.01}, "sites": [["Sc", "2a", 0.25, 0.25, 0.1549], ["Au", "2b", 0.25, 0.75, 0.1563], ["Au", "4e", 0.25, 0.5022, 0.6618]], "relaxed_in": "r²SCAN", "starting_structure": "a calculated one from the Materials Cloud three-dimensional crystals database, as copied in the data set Massive Atomic Diversity"}, "ground_state": {"method": "r²SCAN", "program": "dft", "energy_above_hull_meV_per_atom": 10, "magnetic_order": "none"}, "notes_on_the_results": {"notes": ["In μΩ cm, the resistivity is 1207 times the transport coupling, λ_tr, over the square of the plasma energy in eV, times 0.98 for how fully 300 K excites the phonons, and times 0.99 for the rest: the current favours the states that scatter least, and the bands change within kT of the Fermi level. The rise with temperature and the value at 77 K are by Ziman's formula, which at 77 K lay 10 to 80% above the full Boltzmann equation in our tests.", "The wire is a square one along b, the best of three directions at right angles, whose walls scatter every electron diffusely. Wires in other directions may differ: in our two tests on cubic metals, they gave up to 7% more in NiAl, and about twice as much in ReO₃.", "The mean free path isn't scaled to the converged plasma energy, and its convergence with the mesh for the Fermi surface wasn't checked. With an eighth of the points on the mesh for the Fermi surface, the resistivity comes out within 1%, and changes by up to 2% along single directions, and the wire's differs by under 1%. The full mesh's density of states is within 3% of the converged one. The phonons' own mesh wasn't refined. At q = (0, 0.5, 0), q = (0, 0.5, 0.5), q = (0.5, 0.5, 0) and q = (0.5, 0.5, 0.5) in the reciprocal axes of the cell that is given, where a distortion would double the primitive cell, the phonons are merely interpolated, so an instability there could be missed.", "The remaining notes are on the crystal's structure and ground state.", "Learned potentials relaxed some other structures of this formula and put them higher, and DFT didn't calculate them, so one may still be lower."]}, "run_times": {"this_property": ["r²SCAN single point, 2 runs (8 atoms): 9 s (72 k-points) and 33 s (588 k-points) on 4 vCPUs (Intel Xeon).", "r²SCAN relaxation (8 atoms, 256 k-points, 4 steps): 17 s on 16 vCPUs (Intel Xeon).", "r²SCAN DFPT electron–phonon coupling with its ground state, Boltzmann resistivity and Eliashberg equations (8 atoms, 216 k-points, 8-point q-mesh, 4,096-point fine k- and q-mesh): 19 min on 60 vCPUs (AMD EPYC).", "Together these used 19 vCPU-hours."]}}